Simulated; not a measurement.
{"formula": "CaZn2AlSi", "space_group": "I-4m2", "property": "plasma frequency and Fermi velocity", "method": {"name": "r²SCAN", "program": "The DFT code and BoltzTraP2 26.3.1", "known_error": "In our tests on 28 metals, its plasma frequencies missed the measured ones by 13% in the median and were mostly too high, most of all in the magnets Fe and FeSn, at 1.7 and 2.6 times the measured."}, "notes": ["BoltzTraP2 interpolated the bands from 210 irreducible k-points. The sums over the Fermi surface are at 300 K, without spin–orbit coupling. The plasma frequency is Drude's, unscreened. All electrons are taken to have one mean free path λ, which isn't calculated. Correlations that make electrons heavier are left out."], "values": {"plasma_frequency_eV": 5.13, "rms_fermi_velocity_1e5_m_per_s": 10.4, "resistivity_times_mean_free_path_1e-16_ohm_m2": 20.7, "lowest_plasma_frequency_eV": 1.9, "highest_plasma_frequency_eV": 6.14, "resistivity_times_mean_free_path_along_best_axis_1e-16_ohm_m2": 14.6, "resistivity_times_mean_free_path_along_worst_axis_1e-16_ohm_m2": 127}, "structure": {"cell": {"a": 4.015, "c": 11.243}, "sites": [["Ca", "2a", 0, 0, 0], ["Zn", "4e", 0, 0, 0.3913], ["Al", "2c", 0, 0.5, 0.25], ["Si", "2d", 0, 0.5, 0.75]], "relaxed_in": "r²SCAN", "starting_structure": "a calculated one from the Open Quantum Materials Database"}, "ground_state": {"method": "r²SCAN", "program": "dft", "energy_above_hull_meV_per_atom": 75, "magnetic_order": "none"}, "notes_on_the_results": {"notes": ["The plasma frequency is 6.14 eV in the ab plane and 1.90 along c, with a root mean square of 5.13. On their own k-mesh, these sums have 0.17 states per eV and atom at the Fermi level.", "The resistivity times λ is 14.6 × 10⁻¹⁶ Ω m² in the ab plane and 127 along c, with a harmonic mean of 20.7.", "The remaining notes are on the crystal's structure and ground state.", "The crystal lies 75 meV per atom above another structure of this formula, one from Alexandria in space group Imm2."]}, "run_times": {"this_property": ["r²SCAN single point with band energies, 3 runs (5 atoms, 512 k-points): from 11 s (bands at 89 k-points) to 27 s (bands at 320 k-points) on 4 vCPUs (Intel Xeon), summing to 55 s.", "BoltzTraP2, band interpolation and Boltzmann transport, 2 runs (5 atoms): 5 s (2 bands, 89 irreducible k-points) and 6 s (3 bands, 210 irreducible k-points) on 4 vCPUs (AMD EPYC).", "Together these used 4.4 vCPU-minutes."]}}